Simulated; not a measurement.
{"formula": "Sc6RhBi2", "space_group": "P-62m", "property": "optical response and colour of a metal", "method": {"name": "r²SCAN", "program": "dft", "known_error": "In our tests on 21 metals, its reflectance near 633 nm missed the measured one by 4 percentage points in the median, but by 19 to 28 in copper, TiN and AuAl₂, and in an earlier test by 38 in VN."}, "notes": ["The spectrum is that of independent particles, without local fields or spin–orbit coupling. The free electrons' damping isn't calculated, but taken as 0.1 eV. The transitions between bands are smeared by 0.1 eV, and their lifetimes, which would smooth peaks and dips, are left out.", "A reflectance is a flat surface's at normal incidence, and the colour is that of its mirror reflection in daylight. They and ε are means over polarisations. The film is free-standing and has that mean ε, and the sunlight is AM1.5G. The sphere is far smaller than the wavelength, and a value for a range is a mean over photon energy. The dip is the lowest clear local minimum from 390 to 750 nm, and its place is only rough.", "These are the figures of the magnetic order that is given, and can change much with that order. The plasma energy and colour can be far off if the moments are false.", "The lowest plasmon is taken as the first energy at which ε₁ rises through zero with an ε₂ under 2, or under 5 if that zero is sharp. The strongest peak of energy loss can lie far higher. Over 8 eV ε₁ often grazes zero, so the plasmon can be many eV wide, and another zero could have counted. Its energy hasn't been tested against measurement."], "caution": "The crystal's structure or ground state is in some doubt; see the notes after the results.", "structure": {"cell": {"a": 7.816, "c": 3.955}, "sites": [["Sc", "3f", 0.39, 0, 0], ["Sc", "3g", 0.7646, 0, 0.5], ["Rh", "1a", 0, 0, 0], ["Bi", "2d", "1/3", "2/3", 0.5]], "relaxed_in": "r²SCAN", "starting_structure": "a calculated one from the Open Quantum Materials Database"}, "values": {"unscreened_plasma_energy_of_free_electrons_eV": 1.91, "least_unscreened_plasma_energy_over_polarisations_eV": 1.37, "polarisation_of_plasmon_and_onset": "along c", "lowest_plasmon_eV": 14.12, "interband_onset_eV": null, "reflectance_percent": {"450 nm": 41, "550 nm": 37, "633 nm": 41, "650 nm": 41}, "permittivity_at_633_nm": {"ε1": 3.2, "ε2": 12}, "dip_in_reflectance": {"wavelength_nm": 550, "reflectance_percent": 37}, "interband_ε2": {"0.5 eV": 45, "0.75 eV": 33, "1 eV": 30, "1.25 eV": 26, "1.5 eV": 18, "2 eV": 12, "3 eV": 15, "5 eV": 8.5}, "colour_CIELAB": {"L*": 68, "a*": 5, "b*": -4, "C*": 6}, "sunlight_absorbed_by_an_opaque_piece_percent": 52, "daylight_through_a_10_nm_film_percent": 38, "width_of_hyperbolic_range_eV": 0.0, "absorption_of_a_small_sphere_in_water_um2_per_um3": {"400 to 700 nm": 14, "700 to 1350 nm": 6.8}, "mean_interband_ε2_from_800_to_2500_nm": 30}, "ground_state": {"method": "r²SCAN", "program": "dft", "energy_above_hull_meV_per_atom": 10, "magnetic_order": "ferromagnetic"}, "notes_on_the_results": {"notes": ["The free electrons' plasma energy is 1.91 eV (1.4 across c and 2.7 along c). The plasmon is given for light polarised along c, where the crystal conducts best. That polarisation's ε₁ first rises through zero at 0.43 eV, but with an ε₂ of 44 that is too damped to count as a plasmon. The lowest zero that is sharp, or has little loss, is the plasmon at 14.12 eV.", "Up to 8 eV, the mean ε₂ of the transitions between bands has a local peak of 15 at 3.0 eV. For light polarised along c, the ε₂ of the transitions between bands is already over 1 at 0.3 eV, the lowest energy that is looked at, so no onset is given. A clear window, in which it stays under 1 just above the plasmon, is looked for only where the plasmon lies under 5 eV.", "At 633 nm, depending on the polarisation, it reflects 44% across c and 35% along c, a contrast of 9 points.", "The absorption of a small sphere of it in water has no strong, clear peak between 0.5 and 5 eV, but rises to 57 μm² per μm³ by 5 eV. The sphere's plasmon needs ε₁ near −3.5 and a small ε₂.", "From 1.06 eV to 1.61 eV, ε₁ is negative for one polarisation and positive for another, and that is the widest of several such stretches. But to count as hyperbolic it has to be larger in size than ε₂ in both, and no such range is 0.05 eV wide. Within that stretch it comes nearest at 1.24 eV, where ε is 6.6 + 28i across c and −5.3 + 23i along c.", "The remaining notes are on the crystal's structure and ground state.", "DFT often gives a metal weak moments that the real one lacks, so this one's may not be real."]}, "run_times": {"this_property": ["r²SCAN single point with independent-particle optics (9 atoms, 637 k-points, 154 bands, k·p interpolation between the k-points, spin-polarised): 89 s on 16 vCPUs (AMD EPYC)."]}}